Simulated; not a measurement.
{"series": "Monolayers of α-In₂Se₃'s type, with Te–Al–X–In–Te from the bottom", "what_changes": "the element X", "about": "These values are gathered from the members' own records, and the series may have further members that aren't given here. A pair of members is compared in the methods that have both. The methods disagree on it if two put it in opposite orders, each by more than any stated margin, and it's otherwise too close to tell if one is within that margin. Signs are counted likewise. A percentage is null where the mean size is within the margin. Agreement between methods doesn't show that they're right.", "quantities": [{"quantity": "the size of the polarisation, in pC/m", "methods_and_checks": ["Plane-wave PAW DFT in VASP, for free-standing layers with static nuclei, each in its method's own structure. Any values in HSE06 or the RPA are instead single points on the r²SCAN+rVV10 structures. Each layer's type of structure is assumed, and it may never have been made in that form. The cell is hexagonal, with 5 atoms. In the polar form the planes are stacked as AbBcA from the bottom, so that the lower metal is fourfold and the upper one sixfold, and reversal swaps those. The polar shift is the middle anion's height over the metals' mean. A metal counts as sixfold if its second distance to that anion is under 1.38 times its first, unless both metals' are over 1.3 times and they have slid over 0.3 of the lattice constant from the stacking AbCaB. The barrier is the top of the path over the polar form, with that form's lattice held. Polarisations, energies and gaps weren't checked against measurements. r²SCAN+rVV10's polar displacements are 21% off those measured in bulk crystals."], "members": [{"member": "AlInSeTe₂ (Te–Al–Se–In–Te from the bottom)", "note": "Its two polarities differ, and r²SCAN+rVV10's barrier back is 48 meV. In PBEsol and LDA its energies are single points with 18×18 k-points, which is finer than in most cases. Its own record lists a doubt.", "r²SCAN+rVV10": 10.14, "r²SCAN": 9.8, "PBEsol": 9.37, "LDA": 9.59, "HSE06": 10.14}, {"member": "AlInTe₃ (Te–Al–Te–In–Te from the bottom)", "note": "In r²SCAN+rVV10, r²SCAN, PBEsol and LDA another form lies lower. Its two polarities differ, and r²SCAN+rVV10's barrier back is 95 meV. In r²SCAN+rVV10, PBEsol and LDA its energies are single points with 18×18 k-points, which is finer than in most cases. Its own record lists a doubt.", "r²SCAN+rVV10": 9.9, "r²SCAN": 9.68, "PBEsol": 8.92, "LDA": 9.07, "HSE06": 9.92}], "agreement": {"margin": 0.1, "all methods": {"on_each_member's_sign": {"agree": 2, "disagree": 0}, "on_each_pair's_order": {"agree": 1, "disagree": 0}}, "r²SCAN against r²SCAN+rVV10": {"on_each_member's_sign": {"agree": 2, "disagree": 0}, "on_each_pair's_order": {"agree": 1, "disagree": 0}, "mean_difference": -0.28, "mean_absolute_difference_as_percent_of_the_mean_size": 2.8, "mean_absolute_difference_in_changes_between_members_as_percent_of_their_mean_size": 50.0}, "PBEsol against r²SCAN+rVV10": {"on_each_member's_sign": {"agree": 2, "disagree": 0}, "on_each_pair's_order": {"agree": 1, "disagree": 0}, "mean_difference": -0.875, "mean_absolute_difference_as_percent_of_the_mean_size": 8.7, "mean_absolute_difference_in_changes_between_members_as_percent_of_their_mean_size": 87.5}, "LDA against r²SCAN+rVV10": {"on_each_member's_sign": {"agree": 2, "disagree": 0}, "on_each_pair's_order": {"agree": 1, "disagree": 0}, "mean_difference": -0.69, "mean_absolute_difference_as_percent_of_the_mean_size": 6.9, "mean_absolute_difference_in_changes_between_members_as_percent_of_their_mean_size": 116.7}, "HSE06 against r²SCAN+rVV10": {"on_each_member's_sign": {"agree": 2, "disagree": 0}, "on_each_pair's_order": {"agree": 1, "disagree": 0}, "mean_difference": 0.01, "mean_absolute_difference_as_percent_of_the_mean_size": 0.1, "mean_absolute_difference_in_changes_between_members_as_percent_of_their_mean_size": 8.3}}}, {"quantity": "the barrier to uniform reversal with the lattice held, in meV per cell", "methods_and_checks": ["Plane-wave PAW DFT in VASP, for free-standing layers with static nuclei, each in its method's own structure. Any values in HSE06 or the RPA are instead single points on the r²SCAN+rVV10 structures. Each layer's type of structure is assumed, and it may never have been made in that form. The cell is hexagonal, with 5 atoms. In the polar form the planes are stacked as AbBcA from the bottom, so that the lower metal is fourfold and the upper one sixfold, and reversal swaps those. The polar shift is the middle anion's height over the metals' mean. A metal counts as sixfold if its second distance to that anion is under 1.38 times its first, unless both metals' are over 1.3 times and they have slid over 0.3 of the lattice constant from the stacking AbCaB. The barrier is the top of the path over the polar form, with that form's lattice held. Polarisations, energies and gaps weren't checked against measurements. r²SCAN+rVV10's polar displacements are 21% off those measured in bulk crystals."], "members": [{"member": "AlInSeTe₂ (Te–Al–Se–In–Te from the bottom)", "note": "Its two polarities differ, and r²SCAN+rVV10's barrier back is 48 meV. In PBEsol and LDA its energies are single points with 18×18 k-points, which is finer than in most cases. Its own record lists a doubt.", "r²SCAN+rVV10": 346.12, "r²SCAN": 340.56, "PBEsol": 222.43, "LDA": 231.07, "HSE06": 264.58}, {"member": "AlInTe₃ (Te–Al–Te–In–Te from the bottom)", "note": "In r²SCAN+rVV10, r²SCAN, PBEsol and LDA another form lies lower. Its two polarities differ, and r²SCAN+rVV10's barrier back is 95 meV. In r²SCAN+rVV10, PBEsol and LDA its energies are single points with 18×18 k-points, which is finer than in most cases. Its own record lists a doubt.", "r²SCAN+rVV10": 166.2, "r²SCAN": 166.33, "PBEsol": 36.07, "LDA": 36.56, "HSE06": 103.13}], "agreement": {"margin": 0.5, "all methods": {"on_each_member's_sign": {"agree": 2, "disagree": 0}, "on_each_pair's_order": {"agree": 1, "disagree": 0}}, "r²SCAN against r²SCAN+rVV10": {"on_each_member's_sign": {"agree": 2, "disagree": 0}, "on_each_pair's_order": {"agree": 1, "disagree": 0}, "mean_difference": -2.71, "mean_absolute_difference_as_percent_of_the_mean_size": 1.1, "mean_absolute_difference_in_changes_between_members_as_percent_of_their_mean_size": 3.2}, "PBEsol against r²SCAN+rVV10": {"on_each_member's_sign": {"agree": 2, "disagree": 0}, "on_each_pair's_order": {"agree": 1, "disagree": 0}, "mean_difference": -127.0, "mean_absolute_difference_as_percent_of_the_mean_size": 49.5, "mean_absolute_difference_in_changes_between_members_as_percent_of_their_mean_size": 3.6}, "LDA against r²SCAN+rVV10": {"on_each_member's_sign": {"agree": 2, "disagree": 0}, "on_each_pair's_order": {"agree": 1, "disagree": 0}, "mean_difference": -122.0, "mean_absolute_difference_as_percent_of_the_mean_size": 47.8, "mean_absolute_difference_in_changes_between_members_as_percent_of_their_mean_size": 8.1}, "HSE06 against r²SCAN+rVV10": {"on_each_member's_sign": {"agree": 2, "disagree": 0}, "on_each_pair's_order": {"agree": 1, "disagree": 0}, "mean_difference": -72.3, "mean_absolute_difference_as_percent_of_the_mean_size": 28.2, "mean_absolute_difference_in_changes_between_members_as_percent_of_their_mean_size": 10.3}}}, {"quantity": "the energy with sixfold metals and the middle anion centred (AbCaB) over the polar form's, on that form's lattice, in meV per cell", "methods_and_checks": ["Plane-wave PAW DFT in VASP, for free-standing layers with static nuclei, each in its method's own structure. Any values in HSE06 or the RPA are instead single points on the r²SCAN+rVV10 structures. Each layer's type of structure is assumed, and it may never have been made in that form. The cell is hexagonal, with 5 atoms. In the polar form the planes are stacked as AbBcA from the bottom, so that the lower metal is fourfold and the upper one sixfold, and reversal swaps those. The polar shift is the middle anion's height over the metals' mean. A metal counts as sixfold if its second distance to that anion is under 1.38 times its first, unless both metals' are over 1.3 times and they have slid over 0.3 of the lattice constant from the stacking AbCaB. The barrier is the top of the path over the polar form, with that form's lattice held. Polarisations, energies and gaps weren't checked against measurements. r²SCAN+rVV10's polar displacements are 21% off those measured in bulk crystals."], "members": [{"member": "AlInSeTe₂ (Te–Al–Se–In–Te from the bottom)", "note": "Its two polarities differ, and r²SCAN+rVV10's barrier back is 48 meV. In PBEsol and LDA its energies are single points with 18×18 k-points, which is finer than in most cases. Its own record lists a doubt.", "r²SCAN+rVV10": 671.08, "r²SCAN": 741.69, "PBEsol": 460.28, "LDA": 435.09, "HSE06": 709.18}, {"member": "AlInTe₃ (Te–Al–Te–In–Te from the bottom)", "note": "In r²SCAN+rVV10, r²SCAN, PBEsol and LDA another form lies lower. Its two polarities differ, and r²SCAN+rVV10's barrier back is 95 meV. In r²SCAN+rVV10, PBEsol and LDA its energies are single points with 18×18 k-points, which is finer than in most cases. Its own record lists a doubt.", "r²SCAN+rVV10": 329.4, "r²SCAN": 397.59, "PBEsol": 136.83, "LDA": 121.64, "HSE06": 380.31}], "agreement": {"margin": 0.5, "all methods": {"on_each_member's_sign": {"agree": 2, "disagree": 0}, "on_each_pair's_order": {"agree": 1, "disagree": 0}}, "r²SCAN against r²SCAN+rVV10": {"on_each_member's_sign": {"agree": 2, "disagree": 0}, "on_each_pair's_order": {"agree": 1, "disagree": 0}, "mean_difference": 69.4, "mean_absolute_difference_as_percent_of_the_mean_size": 13.9, "mean_absolute_difference_in_changes_between_members_as_percent_of_their_mean_size": 0.7}, "PBEsol against r²SCAN+rVV10": {"on_each_member's_sign": {"agree": 2, "disagree": 0}, "on_each_pair's_order": {"agree": 1, "disagree": 0}, "mean_difference": -202.0, "mean_absolute_difference_as_percent_of_the_mean_size": 40.3, "mean_absolute_difference_in_changes_between_members_as_percent_of_their_mean_size": 5.3}, "LDA against r²SCAN+rVV10": {"on_each_member's_sign": {"agree": 2, "disagree": 0}, "on_each_pair's_order": {"agree": 1, "disagree": 0}, "mean_difference": -222.0, "mean_absolute_difference_as_percent_of_the_mean_size": 44.4, "mean_absolute_difference_in_changes_between_members_as_percent_of_their_mean_size": 8.3}, "HSE06 against r²SCAN+rVV10": {"on_each_member's_sign": {"agree": 2, "disagree": 0}, "on_each_pair's_order": {"agree": 1, "disagree": 0}, "mean_difference": 44.5, "mean_absolute_difference_as_percent_of_the_mean_size": 8.9, "mean_absolute_difference_in_changes_between_members_as_percent_of_their_mean_size": 3.7}}}, {"quantity": "the polar shift, in Å", "methods_and_checks": ["Plane-wave PAW DFT in VASP, for free-standing layers with static nuclei, each in its method's own structure. Any values in HSE06 or the RPA are instead single points on the r²SCAN+rVV10 structures. Each layer's type of structure is assumed, and it may never have been made in that form. The cell is hexagonal, with 5 atoms. In the polar form the planes are stacked as AbBcA from the bottom, so that the lower metal is fourfold and the upper one sixfold, and reversal swaps those. The polar shift is the middle anion's height over the metals' mean. A metal counts as sixfold if its second distance to that anion is under 1.38 times its first, unless both metals' are over 1.3 times and they have slid over 0.3 of the lattice constant from the stacking AbCaB. The barrier is the top of the path over the polar form, with that form's lattice held. Polarisations, energies and gaps weren't checked against measurements. r²SCAN+rVV10's polar displacements are 21% off those measured in bulk crystals."], "members": [{"member": "AlInSeTe₂ (Te–Al–Se–In–Te from the bottom)", "note": "Its two polarities differ, and r²SCAN+rVV10's barrier back is 48 meV. In PBEsol and LDA its energies are single points with 18×18 k-points, which is finer than in most cases. Its own record lists a doubt.", "r²SCAN+rVV10": 0.321, "r²SCAN": 0.319, "PBEsol": 0.342, "LDA": 0.343}, {"member": "AlInTe₃ (Te–Al–Te–In–Te from the bottom)", "note": "In r²SCAN+rVV10, r²SCAN, PBEsol and LDA another form lies lower. Its two polarities differ, and r²SCAN+rVV10's barrier back is 95 meV. In r²SCAN+rVV10, PBEsol and LDA its energies are single points with 18×18 k-points, which is finer than in most cases. Its own record lists a doubt.", "r²SCAN+rVV10": 0.339, "r²SCAN": 0.338, "PBEsol": 0.357, "LDA": 0.358}], "agreement": {"margin": 0.01, "all methods": {"on_each_member's_sign": {"agree": 2, "disagree": 0}, "on_each_pair's_order": {"agree": 1, "disagree": 0}}, "r²SCAN against r²SCAN+rVV10": {"on_each_member's_sign": {"agree": 2, "disagree": 0}, "on_each_pair's_order": {"agree": 1, "disagree": 0}, "mean_difference": -0.0015, "mean_absolute_difference_as_percent_of_the_mean_size": 0.5, "mean_absolute_difference_in_changes_between_members_as_percent_of_their_mean_size": 5.6}, "PBEsol against r²SCAN+rVV10": {"on_each_member's_sign": {"agree": 2, "disagree": 0}, "on_each_pair's_order": {"agree": 1, "disagree": 0}, "mean_difference": 0.0195, "mean_absolute_difference_as_percent_of_the_mean_size": 5.9, "mean_absolute_difference_in_changes_between_members_as_percent_of_their_mean_size": 16.7}, "LDA against r²SCAN+rVV10": {"on_each_member's_sign": {"agree": 2, "disagree": 0}, "on_each_pair's_order": {"agree": 1, "disagree": 0}, "mean_difference": 0.0205, "mean_absolute_difference_as_percent_of_the_mean_size": 6.2, "mean_absolute_difference_in_changes_between_members_as_percent_of_their_mean_size": 16.7}}}, {"quantity": "the gap, in eV", "methods_and_checks": ["Plane-wave PAW DFT in VASP, for free-standing layers with static nuclei, each in its method's own structure. Any values in HSE06 or the RPA are instead single points on the r²SCAN+rVV10 structures. Each layer's type of structure is assumed, and it may never have been made in that form. The cell is hexagonal, with 5 atoms. In the polar form the planes are stacked as AbBcA from the bottom, so that the lower metal is fourfold and the upper one sixfold, and reversal swaps those. The polar shift is the middle anion's height over the metals' mean. A metal counts as sixfold if its second distance to that anion is under 1.38 times its first, unless both metals' are over 1.3 times and they have slid over 0.3 of the lattice constant from the stacking AbCaB. The barrier is the top of the path over the polar form, with that form's lattice held. Polarisations, energies and gaps weren't checked against measurements. r²SCAN+rVV10's polar displacements are 21% off those measured in bulk crystals."], "members": [{"member": "AlInSeTe₂ (Te–Al–Se–In–Te from the bottom)", "note": "Its two polarities differ, and r²SCAN+rVV10's barrier back is 48 meV. In PBEsol and LDA its energies are single points with 18×18 k-points, which is finer than in most cases. Its own record lists a doubt.", "r²SCAN+rVV10": 1.035, "r²SCAN": 1.101, "PBEsol": 0.73, "PBEsol with spin–orbit coupling": 0.444, "LDA": 0.664, "HSE06": 1.372}, {"member": "AlInTe₃ (Te–Al–Te–In–Te from the bottom)", "note": "In r²SCAN+rVV10, r²SCAN, PBEsol and LDA another form lies lower. Its two polarities differ, and r²SCAN+rVV10's barrier back is 95 meV. In r²SCAN+rVV10, PBEsol and LDA its energies are single points with 18×18 k-points, which is finer than in most cases. Its own record lists a doubt.", "r²SCAN+rVV10": 0.887, "r²SCAN": 0.93, "PBEsol": 0.585, "PBEsol with spin–orbit coupling": 0.388, "LDA": 0.527, "HSE06": 1.198}], "agreement": {"margin": 0.02, "all methods": {"on_each_member's_sign": {"agree": 2, "disagree": 0}, "on_each_pair's_order": {"agree": 1, "disagree": 0}}, "r²SCAN against r²SCAN+rVV10": {"on_each_member's_sign": {"agree": 2, "disagree": 0}, "on_each_pair's_order": {"agree": 1, "disagree": 0}, "mean_difference": 0.0545, "mean_absolute_difference_as_percent_of_the_mean_size": 5.7, "mean_absolute_difference_in_changes_between_members_as_percent_of_their_mean_size": 15.5}, "PBEsol against r²SCAN+rVV10": {"on_each_member's_sign": {"agree": 2, "disagree": 0}, "on_each_pair's_order": {"agree": 1, "disagree": 0}, "mean_difference": -0.303, "mean_absolute_difference_as_percent_of_the_mean_size": 31.6, "mean_absolute_difference_in_changes_between_members_as_percent_of_their_mean_size": 2.0}, "PBEsol with spin–orbit coupling against r²SCAN+rVV10": {"on_each_member's_sign": {"agree": 2, "disagree": 0}, "on_each_pair's_order": {"agree": 1, "disagree": 0}, "mean_difference": -0.545, "mean_absolute_difference_as_percent_of_the_mean_size": 56.7, "mean_absolute_difference_in_changes_between_members_as_percent_of_their_mean_size": 62.2}, "LDA against r²SCAN+rVV10": {"on_each_member's_sign": {"agree": 2, "disagree": 0}, "on_each_pair's_order": {"agree": 1, "disagree": 0}, "mean_difference": -0.365, "mean_absolute_difference_as_percent_of_the_mean_size": 38.0, "mean_absolute_difference_in_changes_between_members_as_percent_of_their_mean_size": 7.4}, "HSE06 against r²SCAN+rVV10": {"on_each_member's_sign": {"agree": 2, "disagree": 0}, "on_each_pair's_order": {"agree": 1, "disagree": 0}, "mean_difference": 0.324, "mean_absolute_difference_as_percent_of_the_mean_size": 33.7, "mean_absolute_difference_in_changes_between_members_as_percent_of_their_mean_size": 17.6}}}]}